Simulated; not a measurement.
{"formula": "HgSe", "space_group": "P3_221", "property": "point defect", "of": {"defect": "Se on Hg's site"}, "method": {"name": "r²SCAN+rVV10 supercell at one k-point, searched from several starting structures in PBEsol, corrected for its size, and set against HSE06's band edges", "program": "VASP 6.6.1, with our DFT code for the band edges and the permittivity, and pydefect 0.10.1 for the correction", "known_error": "This sort of defect wasn't checked systematically, but donors' levels deeper than 0.1 eV were 0.4 eV from measured ones on average, and anion vacancies' 0.6 eV; formation energies were 0.5 eV off for Schottky and Frenkel pairs, nearly all in halides, and a like calculation of neutral oxygen vacancies was 0.8 eV off."}, "notes": ["Charges from +4 to 0 were calculated, in a supercell of 54 atoms whose images lie 12.3 Å apart. There, at one mean-value k-point, away from Γ, VASP relaxed 18 defect structures with PBEsol, and then, with r²SCAN+rVV10, the best at each charge that the defect held. A relaxation stops, often at its first step in the second functional, once it is predicted to gain under 4 meV more in the first or 8 meV in the second, and that gain is counted. One that runs out of steps may have up to 50 meV left. The size correction (after Kumagai and Oba) uses a static permittivity of 20 to 29 by axis.", "Only the nearest neighbours are listed, so longer bonds may be left out.", "The remaining notes are on the crystal's structure and ground state.", "Without spin–orbit coupling, a narrow gap in r²SCAN+rVV10 of a compound of Sb, Te, Hg or Tl can be too wide as well as too narrow."], "caution": "Some of these results are doubtful; see the notes after them.", "structure": {"cell": {"a": 4.299, "c": 9.793}, "sites": [["Hg", "3a", 0.3041, 0, "2/3"], ["Se", "3b", 0.4857, 0, "1/6"]], "relaxed_in": "r²SCAN+rVV10", "starting_structure": "a calculated one from the Materials Project"}, "values": {"host_band_gap_eV": 1.42, "stable_charges": [0], "further_charges_may_be_stable": true, "transition_levels": [], "formation_energy_with_fermi_level_at_valence_band_top_eV": {"0": 0.76}, "formation_energy_with_fermi_level_in_mid_gap_eV": 0.76, "growth_for_these_energies": {"favours_the_defect": "most", "chemical_potentials_from_elements_at_0_K_eV": {"Se": 0.0, "Hg": -0.51}, "in_equilibrium_with": ["elemental Se"]}, "opposite_growth": {"chemical_potentials_from_elements_at_0_K_eV": {"Se": -0.51, "Hg": 0.0}, "in_equilibrium_with": ["elemental Hg"], "adds_to_formation_energy_eV": 1.01}}, "ground_state": {"method": "r²SCAN+rVV10", "program": "our DFT code", "energy_above_hull_meV_per_atom": 0, "magnetic_order": "none"}, "notes_on_the_results": {"notes": ["Aligned by the mean electrostatic potential, HSE06's valence-band top lies 0.24 eV below r²SCAN+rVV10's, and its conduction-band bottom 0.16 eV above r²SCAN+rVV10's, whose gap is 1.02 eV with the supercell's settings. These values leave out spin–orbit coupling, which narrows the ground state's gap by 0.02 eV. Unless it is said below, a deep level stays put while those edges move, so its depth changes by that edge's shift.", "At a charge of +2, it has 4 Se at 2.44 to 2.70 Å, where Hg had 2 Se at 2.52 Å. At a charge of 0, it has 3 Se at 2.43 to 2.73 Å, where Hg had 2 Se at 2.52 Å, and lies 0.4 Å off the site.", "The following capture's numbers are only for information, and aren't settled, since the energy of one of its two charges isn't. At a charge of +2 the defect can capture an electron from the conduction-band bottom, which frees 1.06 eV. The atoms then move, by 8.3 amu^½ Å in mass-weighted distance, and give 0.56 eV to phonons, so the emission peaks at 0.50 eV. Of that relaxation, 0.09 eV is the correction for the cell's size, mostly for the ions' polarisation beyond it. The motion and its forces are only those within the cell. By the forces that set off that motion, the phonons' mean energy is 15 meV, and so the Huang–Rhys factor is 38. That makes the band 0.21 eV wide at half its height in the cold, and 0.41 eV at 300 K. The two states' parabolas cross 0.11 eV up, which is the classical barrier to capture without light. Any error in HSE06's gap passes into these energies. This capture is at the level (+2/+1), 0.36 eV above the valence-band top and 1.06 eV below the conduction-band bottom. That isn't among the levels above, since the state at a charge of +1 misses being stable by 0.13 eV where it comes nearest. In that state, with one unpaired electron and 56% of the atoms' spin on two Se, it has 3 Se at 2.41 to 2.65 Å, where Hg had 2 Se at 2.52 Å.", "No run was made at a negative charge, since the search stops where PBEsol shows no level of the defect's own for more electrons, so such a state isn't ruled out. Not every starting structure settled in the search for a distortion that traps an electron at a charge of +2, so a lower state at a charge of +1 may have been missed.", "The charge +1 misses being stable by 0.13 eV. But its hole is taken to move with the valence-band top from r²SCAN to HSE06, which adds 0.24 eV, while those at +2 aren't, in much the same structure. So it may be stable, and its energy and levels aren't settled. Whether a charge more positive than 0 is stable isn't known, since that turns on an energy that this method can't give.", "These numbers aren't settled, and are only for information. With the Fermi level at the valence-band top, the formation energy came out at 0.30 eV at a charge of +2 and 0.66 eV at +1. Counted from the valence-band top, the runs put the level (+2/0) at 0.23 eV."]}, "run_times": {"this_property": ["Our DFT code, r²SCAN single point, 2 runs (6 atoms): 6 s (81 k-points) and 8 s (243 k-points) on 4 vCPUs.", "Our DFT code, r²SCAN single point with band energies, 5 runs (6 atoms): from 3 s (81 k-points, bands at 19 k-points) to 16 s (81 k-points, bands at 69 k-points) on 4 vCPUs, summing to 39 s.", "Our DFT code, HSE06 single point with band energies (6 atoms, 144 k-points, bands at 2 k-points): 47 s on 16 vCPUs (AMD EPYC).", "Our DFT code, r²SCAN DFPT Γ-point phonons, permittivity and Born charges with their ground state (6 atoms, 196 k-points, further k-points of its own for the field's response): 79 s on 4 vCPUs (AMD EPYC 9R45).", "pydefect, finite-size charge corrections, 17 runs: 2 to 3 s each on 4 vCPUs, summing to 35 s.", "Its runs, timed or not, include those on the perfect crystal, and any on an element, but not those behind its hull of competing phases."]}}